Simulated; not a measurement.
{"formula": "Dy2Si2O7", "space_group": "P-1", "property": "refractive index and optical absorption", "method": {"name": "r²SCAN by independent particles, moved to HSE06's gap, without excitons, local fields, phonons or spin–orbit coupling", "program": "our DFT code", "known_error": "We have no test with 4f electrons held in the core, and in our tests on 54 other crystals with direct gaps over 1.2 eV, it missed the refractive index measured below the gap by 3% on average."}, "notes": ["The 4f electrons of Dy are held in the core, so every transition from or to them is missing, and the real crystal can absorb light below these onsets.", "The onsets share the error of HSE06's gap. In our tests on 19 crystals other than halides to which it gave over 6 eV, HSE06 missed the measured gap, mostly an edge of absorption, by 0.65 eV on average, and was usually too narrow.", "The remaining notes are on the crystal's structure and ground state.", "Dy is calculated as trivalent, with its 4f electrons held in the core, so their moment and levels are left out. Its PAW file is pslibrary's, regenerated with an added f projector that was set by agreement with VASP.", "The gap in r²SCAN is usually too narrow, but the 4f levels that are left out, above all Pr's and Tb's, can really lie inside a wide gap, and make the real one narrower still."], "structure": {"cell": {"a": 6.6, "b": 6.626, "c": 12.009, "alpha": 94.34, "beta": 89.02, "gamma": 88.16}, "sites": [["Dy", "2i", 0.0503, 0.1735, 0.3846], ["Dy", "2i", 0.1167, 0.4097, 0.1415], ["Dy", "2i", 0.325, 0.6731, 0.3908], ["Dy", "2i", 0.3706, 0.2808, 0.8672], ["Si", "2i", 0.1434, 0.8742, 0.1191], ["Si", "2i", 0.1557, 0.3505, 0.6157], ["Si", "2i", 0.3773, 0.7746, 0.9048], ["Si", "2i", 0.4886, 0.8341, 0.6747], ["O", "2i", -0.0012, 0.8347, 0.4181], ["O", "2i", 0.0018, 0.5123, 0.6856], ["O", "2i", 0.0379, 0.2715, 0.9254], ["O", "2i", 0.0731, 0.0831, 0.1878], ["O", "2i", 0.2271, 0.5952, 0.8762], ["O", "2i", 0.2303, 0.4153, 0.4954], ["O", "2i", 0.2868, 0.7188, 0.1869], ["O", "2i", 0.2872, 0.9259, 0.0105], ["O", "2i", 0.3007, 0.7922, 0.5937], ["O", "2i", 0.3501, 0.2896, 0.6857], ["O", "2i", 0.3548, 0.0115, 0.3744], ["O", "2i", 0.3798, 0.3614, 0.2883], ["O", "2i", 0.4012, 0.9314, 0.8049], ["O", "2i", 0.4148, 0.3284, 0.0536]], "relaxed_in": "r²SCAN", "starting_structure": "a measured one from the Crystallography Open Database"}, "values": {"refractive_index_at_long_wavelengths": 1.77, "electronic_permittivity": 3.15, "refractive_index_at_589_nm": 1.79, "refractive_index_at_589_nm_by_polarisation": {"at 34° from c": 1.78, "at 18° from b": 1.79, "at 38° from a": 1.81}, "birefringence_at_long_wavelengths": 0.029, "birefringence_at_589_nm": 0.03, "abbe_number": 65, "onset_of_direct_absorption_at_1_per_μm_eV": 7.0, "onset_above_band_gap_eV": 0.53, "onset_of_direct_absorption_at_10_per_μm_eV": 7.67, "direct_absorption_at_589_nm_per_μm": 0, "efficiency_of_an_ideal_solar_cell_0.5_μm_thick_by_direct_absorption_percent": 0.0}, "ground_state": {"method": "r²SCAN", "program": "our DFT code", "energy_above_hull_meV_per_atom": 0, "magnetic_order_without_4f_moments": "none"}, "notes_on_the_results": {"notes": ["Every transition is moved up by 1.07 eV, which makes the least direct gap 6.61 eV, as in HSE06. The band gap in HSE06 is 6.47 eV, and without phonons nothing is absorbed between the two.", "The transition across r²SCAN's least direct gap, at Γ, is forbidden or nearly so: its Kane energy 2|p|²/m is under 0.01 eV. The first transition at that point whose mean Kane energy is 1 eV or more lies 0.71 eV higher.", "Direct absorption that is under 1 per μm, but can still matter in a thick piece, begins at the least direct gap of 6.61 eV.", "Some polarisation reaches 1 per μm at 6.94 eV, and at 7.13 eV all of them do, a spread of 0.20 eV. The first polarisation lies at 34° from b and the last nearly perpendicular to the ab plane, 71° apart.", "Up to 14 eV, the mean ε₂, smoothed by 0.1 eV, has a peak of 4.4 at 11.6 eV."]}, "run_times": {"this_property": ["Our DFT code, HSE06 single point with band energies (44 atoms, 12 k-points, bands at 6 k-points): 5.0 min on 16 vCPUs (AMD EPYC).", "Our DFT code, r²SCAN single point with independent-particle optics (44 atoms, 36 k-points, 18-point k-mesh for the optics, 310 bands, k·p interpolation between the k-points): 73 s on 16 vCPUs (AMD EPYC).", "Our DFT code, r²SCAN single point with independent-particle optics (44 atoms, 36 k-points, 1 k-point for the optics, 124 empty bands): 28 s on 16 vCPUs (AMD EPYC).", "Together these used 1.8 vCPU-hours."]}}